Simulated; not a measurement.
{"material": "amorphous SiO₂/largely crystalline HfO₂ with an oxide layer of 50% La and 50% Li", "family": "dipole layers between amorphous silica and largely crystalline hafnia", "design": {"dopant": "La", "codopant": "Li", "share": 50}, "added_cations_1e14_per_cm2": {"La": 3.63, "Li": 3.63}, "method": "Learned potentials made this structure. NEP89 quenched the two films, and PET-MAD relaxed them, and then, with every mass set to 25 u, melted the middle of the stack at 5000 K, held it at 3200 K for 4.5 ps, cooled it to 1400 K in 9 ps and then to 100 K, and relaxed it. r²SCAN at 500 eV (PAW, Γ point, dipole correction) then relaxed it for up to 12 steps, towards 0.12 eV/Å. Atoms tagged 0 stayed where the potentials put them, and those tagged 2 moved as one body. The undoped stacks' and crystalline oxides' values were calculated beforehand in the DFT code, with the same PAW files. A threshold shift is the vacuum step of a blank, which is the same stack with a layer of HfO₂, less this stack's.", "check_against_measurements": "This method missed its check: for six elements, differences between mean shifts were 0.32 V off, where 0.25 was allowed and predicting no change gives 0.44. That supports a large change's direction, and not its size. The other quantities are unchecked. No measured shift was compared for Li.", "limits": "There is no silicon channel, gate metal or fixed charge, and the layer was put at the interface by hand. The potentials have no explicit long-range electrostatics. PET-MAD's energies favour large dipoles more than r²SCAN's do, so it probably exaggerates differences between layers. The slab's free faces can set its gap. The melt's height is fixed by an assumed volume for each oxide, which the added thickness mostly repeats.", "note": "This is one small glass. Its step scatters from glass to glass by 0.6 to 1.2 V, depending on the layer, so only the mean of many is a prediction. A state's shares are as the DFT code divides it among the atoms, and another division would give other shares.", "zero_of_the_shifts": "The blank only adds HfO₂ to HfO₂, which should shift nothing, yet its vacuum step lies 0.26 ± 0.05 V from that of the stack with no layer, for an unknown cause. So the zero of these shifts is unsure by about that much, and those from the blank were mostly more negative than the measured ones.", "threshold_shift_of_all_cells_V": {"mean": -0.989, "standard_error": 0.079, "cells": 128, "mean_from_the_stack_with_no_layer": -0.724}, "r2SCAN": {"vacuum_step_hafnia_less_silica_eV": -1.016, "slab_gap_eV": 4.311, "highest_filled_state_shares": {"O": 0.93, "Si": 0.02, "Hf": 0.03, "La": 0.01, "Li": 0.01}, "lowest_empty_state_shares": {"O": 0.36, "Si": 0.01, "Hf": 0.46, "La": 0.17, "Li": 0.01}, "threshold_shift_V": -0.628, "largest_force_left_eV_per_angstrom": 0.107, "dopants": {"La": {"effective_coordination_number": 4.53, "oxygen_bond_angstrom": 2.375, "share_of_its_oxygens_on_Si": 0.63, "share_of_its_oxygens_on_Hf": 0.58}, "Li": {"effective_coordination_number": 3.16, "oxygen_bond_angstrom": 1.974, "share_of_its_oxygens_on_Si": 0.54, "share_of_its_oxygens_on_Hf": 0.54}}, "Si_O_Si_bridges": 41, "oxygens_on_one_Si": 14, "O_O_bonds": 0}, "structure_from_the_learned_potentials": {"cell_angstrom": [10.5, 10.5, 29.0], "elements": "O O O O O O Si Si Si O O O Si O Si Si Si Si O O O O O Si O O O Si O O Si O O O Si O O O Si O O Si O O O O O Si Si O Si O O O O O Si O O Si O Si O Si Si Si O O Si O O O O Hf Hf O Hf Hf O O Hf O O O Hf O O O O O O O Hf O Hf O O O O O Hf Hf O O O Hf Hf Hf O Hf O Hf O O O Hf O Hf O O O O O Hf O O O O O Hf O O Hf O Hf O O O Hf O O Hf Hf O La Li O O Li La O La Li Li O O O O La O", "tags": "1100110000001101000110000111010110110110110000010000101110000101010101111222211212222121212221212122212221121111211212122121111222121111111122121111111111111111", "positions_angstrom": [[2.497, 3.875, 13.231], [0.784, 5.214, 11.778], [2.245, 6.961, 6.243], [9.739, 0.756, 5.456], [9.347, 3.689, 14.987], [10.219, 7.559, 12.325], [4.377, 3.445, 7.024], [8.325, 4.834, 6.805], [2.793, 5.748, 7.171], [3.972, 4.904, 6.392], [1.731, 2.239, 9.094], [9.006, 8.667, 5.784], [5.65, 8.702, 14.225], [4.682, 8.281, 12.995], [6.05, 4.673, 9.032], [8.588, 5.072, 14.475], [5.438, 9.182, 6.861], [8.047, 7.608, 6.581], [8.058, 1.578, 7.227], [5.819, 1.446, 16.466], [3.599, 7.68, 10.788], [2.16, 9.079, 7.994], [0.265, 2.458, 7.033], [9.608, 6.411, 8.816], [4.755, 3.789, 8.585], [6.856, 3.83, 10.155], [2.763, 6.46, 13.006], [1.989, 0.841, 9.959], [3.973, 8.956, 6.185], [9.117, 6.357, 15.281], [6.451, 1.424, 7.105], [7.064, 4.614, 14.834], [5.886, 7.662, 15.432], [10.213, 9.863, 7.663], [9.915, 6.036, 11.866], [10.263, 10.146, 12.559], [1.187, 9.284, 5.586], [5.502, 6.046, 9.735], [5.335, 1.215, 14.864], [9.506, 5.06, 7.917], [9.305, 6.106, 10.362], [2.345, 5.072, 12.232], [5.422, 9.258, 8.504], [1.712, 4.614, 7.643], [3.032, 2.526, 6.911], [6.487, 8.022, 6.454], [5.645, 2.652, 6.393], [3.91, 6.304, 9.969], [9.346, 2.083, 6.367], [3.34, 6.514, 8.484], [2.411, 8.58, 6.458], [6.914, 4.845, 7.652], [5.988, 0.044, 10.865], [8.411, 7.38, 8.19], [0.952, 10.025, 9.844], [5.083, 10.12, 14.761], [0.475, 8.802, 13.049], [0.404, 7.352, 8.587], [8.251, 6.157, 5.868], [1.647, 2.975, 7.665], [6.047, 0.08, 6.301], [3.26, 7.851, 12.37], [5.942, 1.275, 8.638], [0.233, 1.218, 12.399], [10.173, 9.781, 6.042], [5.164, 0.081, 9.481], [8.738, 3.546, 5.883], [3.567, 0.424, 9.745], [0.667, 8.96, 8.607], [8.851, 5.308, 12.86], [2.07, 8.899, 12.677], [4.043, 2.075, 14.598], [5.414, 1.894, 19.357], [2.097, 4.524, 22.011], [9.094, 4.517, 22.017], [0.346, 0.382, 21.72], [0.351, 7.107, 23.113], [7.563, 8.086, 19.381], [5.68, 9.192, 19.73], [7.348, 5.632, 21.733], [9.101, 0.231, 18.0], [7.348, 0.383, 21.726], [5.6, 5.963, 23.544], [0.33, 3.104, 21.529], [3.847, 1.854, 23.112], [9.095, 9.521, 19.815], [2.096, 0.714, 23.53], [6.687, 1.787, 14.098], [5.594, 3.152, 23.497], [1.923, 9.579, 19.843], [2.106, 8.407, 23.476], [3.864, 8.356, 21.524], [0.342, 1.855, 23.112], [4.159, 6.75, 18.262], [3.855, 7.109, 23.112], [0.829, 4.097, 17.702], [9.101, 8.404, 23.49], [0.375, 6.73, 17.781], [2.101, 5.967, 23.536], [2.089, 3.154, 23.479], [5.601, 9.769, 22.008], [0.304, 8.072, 19.411], [9.097, 0.709, 23.537], [3.85, 0.383, 21.718], [5.605, 8.405, 23.487], [7.236, 3.2, 19.383], [5.873, 0.298, 18.269], [5.6, 4.518, 22.02], [3.233, 5.101, 10.841], [3.906, 3.186, 19.444], [3.74, 4.062, 17.628], [1.182, 7.731, 16.259], [5.592, 0.709, 23.535], [8.764, 1.072, 16.225], [7.308, 6.763, 17.925], [7.345, 1.855, 23.119], [2.397, 1.883, 19.275], [9.096, 9.768, 22.01], [3.969, 10.329, 18.217], [9.104, 5.962, 23.541], [3.855, 3.104, 21.531], [0.772, 1.756, 13.795], [3.852, 5.631, 21.728], [1.933, 0.292, 17.988], [0.111, 1.312, 18.619], [7.25, 3.701, 17.422], [7.692, 1.3, 18.923], [9.088, 3.152, 23.495], [7.343, 3.102, 21.534], [2.099, 9.773, 22.004], [2.256, 6.089, 16.104], [0.347, 5.63, 21.727], [3.625, 8.413, 19.223], [2.166, 4.379, 19.907], [0.56, 3.093, 19.363], [9.126, 3.967, 19.737], [2.45, 8.732, 17.333], [7.423, 9.442, 17.699], [2.276, 5.609, 18.111], [5.645, 4.394, 19.882], [0.345, 8.354, 21.527], [7.353, 7.109, 23.119], [7.693, 2.666, 15.727], [7.354, 8.353, 21.529], [1.291, 3.323, 15.302], [2.79, 2.037, 13.1], [1.655, 1.293, 11.491], [7.128, 8.923, 13.586], [3.804, 2.317, 16.483], [5.675, 5.669, 16.816], [0.006, 9.284, 17.536], [8.264, 8.396, 15.568], [9.163, 5.689, 18.359], [6.516, 9.024, 11.775], [2.083, 1.489, 16.501], [0.273, 8.606, 14.653], [9.449, 1.927, 11.725], [2.066, 7.047, 19.62], [7.27, 2.13, 11.498], [9.177, 6.973, 19.779]]}, "structure_after_r2SCAN": {"cell_angstrom": [10.5, 10.5, 29.0], "elements": "O O O O O O Si Si Si O O O Si O Si Si Si Si O O O O O Si O O O Si O O Si O O O Si O O O Si O O Si O O O O O Si Si O Si O O O O O Si O O Si O Si O Si Si Si O O Si O O O O Hf Hf O Hf Hf O O Hf O O O Hf O O O O O O O Hf O Hf O O O O O Hf Hf O O O Hf Hf Hf O Hf O Hf O O O Hf O Hf O O O O O Hf O O O O O Hf O O Hf O Hf O O O Hf O O Hf Hf O La Li O O Li La O La Li Li O O O O La O", "tags": "1100110000001101000110000111010110110110110000010000101110000101010101111222211212222121212221212122212221121111211212122121111222121111111122121111111111111111", "positions_angstrom": [[2.565, 3.994, 13.187], [0.864, 5.261, 11.648], [2.245, 6.961, 6.243], [9.739, 0.756, 5.456], [9.553, 3.983, 14.936], [10.489, 7.699, 12.116], [4.377, 3.445, 7.024], [8.325, 4.834, 6.805], [2.793, 5.748, 7.171], [3.972, 4.904, 6.392], [1.731, 2.239, 9.094], [9.006, 8.667, 5.784], [5.836, 8.878, 14.107], [4.816, 8.238, 13.016], [6.05, 4.673, 9.032], [8.683, 5.297, 14.433], [5.438, 9.182, 6.861], [8.047, 7.608, 6.581], [8.058, 1.578, 7.227], [6.106, 1.618, 16.239], [3.756, 7.755, 10.746], [2.16, 9.079, 7.994], [0.265, 2.458, 7.033], [9.608, 6.411, 8.816], [4.755, 3.789, 8.585], [6.862, 3.843, 10.146], [2.755, 6.586, 12.913], [2.006, 0.848, 9.955], [3.973, 8.956, 6.185], [8.962, 6.6, 15.322], [6.451, 1.424, 7.105], [7.191, 4.697, 14.665], [6.185, 8.005, 15.406], [10.213, 9.863, 7.663], [10.058, 6.171, 11.791], [10.372, 10.242, 12.555], [1.187, 9.284, 5.586], [5.566, 6.091, 9.67], [5.572, 1.385, 14.646], [9.506, 5.06, 7.917], [9.308, 6.166, 10.358], [2.41, 5.167, 12.164], [5.422, 9.258, 8.504], [1.712, 4.614, 7.643], [3.032, 2.526, 6.911], [6.487, 8.022, 6.454], [5.645, 2.652, 6.393], [3.992, 6.363, 9.936], [9.346, 2.083, 6.367], [3.34, 6.514, 8.484], [2.411, 8.58, 6.458], [6.914, 4.845, 7.652], [5.992, 0.02, 10.847], [8.411, 7.38, 8.19], [0.961, 10.035, 9.841], [5.211, 10.317, 14.501], [0.687, 8.918, 12.922], [0.404, 7.352, 8.587], [8.251, 6.157, 5.868], [1.647, 2.975, 7.665], [6.047, 0.08, 6.301], [3.399, 7.934, 12.321], [5.942, 1.275, 8.638], [0.327, 1.323, 12.405], [10.173, 9.781, 6.042], [5.162, 0.078, 9.473], [8.738, 3.546, 5.883], [3.575, 0.428, 9.716], [0.667, 8.96, 8.607], [9.01, 5.604, 12.867], [2.28, 9.077, 12.578], [4.344, 2.312, 14.348], [5.838, 2.219, 19.171], [2.54, 4.872, 21.848], [9.537, 4.866, 21.854], [0.788, 0.731, 21.557], [0.793, 7.456, 22.95], [7.991, 8.4, 19.253], [6.131, 9.54, 19.584], [7.791, 5.981, 21.57], [9.531, 0.547, 17.844], [7.791, 0.732, 21.563], [6.042, 6.312, 23.381], [0.772, 3.452, 21.366], [4.289, 2.203, 22.949], [9.554, 9.873, 19.645], [2.538, 1.063, 23.366], [6.958, 1.868, 13.884], [6.037, 3.5, 23.334], [2.351, 9.926, 19.702], [2.548, 8.756, 23.313], [4.307, 8.705, 21.361], [0.784, 2.204, 22.948], [4.589, 7.081, 18.154], [4.298, 7.458, 22.949], [1.252, 4.474, 17.547], [9.544, 8.753, 23.326], [0.808, 7.119, 17.581], [2.544, 6.316, 23.372], [2.532, 3.502, 23.316], [6.043, 10.118, 21.845], [0.746, 8.434, 19.258], [9.54, 1.058, 23.374], [4.293, 0.732, 21.555], [6.048, 8.754, 23.324], [7.656, 3.504, 19.218], [6.297, 0.603, 18.12], [6.043, 4.867, 21.857], [3.35, 5.162, 10.824], [4.328, 3.503, 19.282], [4.171, 4.398, 17.472], [1.666, 8.126, 16.13], [6.035, 1.057, 23.372], [9.05, 1.264, 16.033], [7.657, 6.96, 17.981], [7.787, 2.204, 22.956], [2.781, 2.231, 19.161], [9.539, 10.117, 21.847], [4.394, 10.693, 18.154], [9.546, 6.31, 23.378], [4.297, 3.453, 21.368], [0.888, 1.839, 13.8], [4.295, 5.98, 21.564], [2.361, 0.636, 17.868], [0.5, 1.743, 18.339], [7.55, 3.869, 17.238], [8.116, 1.587, 18.792], [9.531, 3.501, 23.332], [7.785, 3.451, 21.371], [2.541, 10.122, 21.841], [2.762, 6.524, 15.98], [0.79, 5.978, 21.564], [4.066, 8.755, 19.077], [2.606, 4.732, 19.743], [0.979, 3.458, 19.204], [9.543, 4.295, 19.559], [2.958, 9.108, 17.192], [7.87, 9.704, 17.536], [2.721, 5.967, 17.953], [6.07, 4.706, 19.719], [0.787, 8.703, 21.364], [7.796, 7.458, 22.956], [7.92, 2.827, 15.543], [7.797, 8.702, 21.366], [1.452, 3.48, 15.245], [2.925, 2.14, 13.048], [1.733, 1.336, 11.481], [7.264, 9.087, 13.36], [4.199, 2.741, 16.235], [6.096, 5.956, 16.724], [0.533, 9.697, 17.402], [8.557, 8.8, 15.303], [9.55, 6.084, 18.173], [6.59, 8.944, 11.597], [2.551, 1.82, 16.372], [0.513, 8.652, 14.518], [9.564, 2.039, 11.717], [2.488, 7.394, 19.463], [7.362, 2.062, 11.383], [9.646, 7.327, 19.626]]}, "run_times": ["melt and quench of 2 cells with the learned potential PET-MAD, 64 runs (160 atoms): 3,018 to 5,734 s each on 4 vCPUs (AMD EPYC, Intel Xeon).", "r²SCAN relaxation, 128 runs (160 atoms): 147 to 932 s each on 16 vCPUs (AMD EPYC, Intel Xeon).", "HSE06 single point, 4 runs (160 atoms): 391 to 880 s each on 16 vCPUs (AMD EPYC, Intel Xeon)."]}